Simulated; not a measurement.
{"formula": "Pd2PtBi4", "space_group": "C2/m", "property": "plasma frequency and Fermi velocity", "method": {"name": "r²SCAN+rVV10", "program": "The DFT code and BoltzTraP2 26.3.1", "known_error": "In our tests on 28 metals, its plasma frequencies missed the measured ones by 13% in the median and were mostly too high, most of all in the magnets Fe and FeSn, at 1.7 and 2.6 times the measured."}, "notes": ["BoltzTraP2 interpolated the bands from 2678 irreducible k-points. The sums over the Fermi surface are at 300 K, without spin–orbit coupling. The plasma frequency is Drude's, unscreened. All electrons are taken to have one mean free path λ, which isn't calculated. Correlations that make electrons heavier are left out."], "values": {"plasma_frequency_eV": 5.36, "rms_fermi_velocity_1e5_m_per_s": 8.14, "resistivity_times_mean_free_path_1e-16_ohm_m2": 14.6, "lowest_plasma_frequency_eV": 4.42, "highest_plasma_frequency_eV": 6.11, "resistivity_times_mean_free_path_along_best_axis_1e-16_ohm_m2": 11.7, "resistivity_times_mean_free_path_along_worst_axis_1e-16_ohm_m2": 20.3}, "structure": {"cell": {"a": 13.192, "b": 4.212, "c": 7.115, "beta": 120.98}, "sites": [["Pd", "4i", 0.2568, 0, 0.2771], ["Pt", "2a", 0, 0, 0], ["Bi", "4i", 0.1143, 0, 0.4619], ["Bi", "4i", 0.3707, 0, 0.0353]], "relaxed_in": "r²SCAN+rVV10", "starting_structure": "a calculated one from the Alexandria database"}, "ground_state": {"method": "r²SCAN+rVV10", "program": "dft", "energy_above_hull_meV_per_atom": 46, "magnetic_order": "none"}, "notes_on_the_results": {"notes": ["The plasma frequency is 6.11 eV along b, 5.41 along c and 4.42 normal to the bc plane, with a root mean square of 5.36. On their own k-mesh, these sums have 0.40 states per eV and atom at the Fermi level.", "The resistivity times λ is 11.7 × 10⁻¹⁶ Ω m² along b, 14.1 at 2° from c and 20.3 at 2° from the normal to the bc plane, with a harmonic mean of 14.6."]}, "run_times": {"this_property": ["r²SCAN+rVV10 single point with band energies, 8 runs (7 atoms, 288 k-points): from 14 s (bands at 125 k-points) to 48 s (bands at 908 k-points) on 16 vCPUs (Intel Xeon), summing to 3.7 min.", "BoltzTraP2, band interpolation and Boltzmann transport, 4 runs (7 atoms, 6 bands): from 9 s (125 irreducible k-points) to 37 s (2,678 irreducible k-points) on 4 vCPUs (AMD EPYC), summing to 66 s.", "Together these used 64 vCPU-minutes."]}}